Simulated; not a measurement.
{"material": "amorphous Si₀.₆Zr₀.₄O₁.₇₁N₀.₁₉ on 4H-SiC", "family": "amorphous insulators on GaN and silicon carbide", "design": {"channel": "4H-SiC", "host": "Si", "guest": "Zr", "share": 0.4, "nitrogen": 0.1}, "what": "one periodic stack of amorphous Si₀.₆Zr₀.₄O₁.₇₁N₀.₁₉ and 4H-SiC(0001), with two interfaces", "formula": "Zr14C120H24N8O70Si141", "method": "Quenched from the melt with the learned potential PET-MAD, and partly relaxed in r²SCAN with the channel's inner planes held. The barriers use this stack's line-up, HSE06 edges for the channel, and dielectric-dependent PBE0 edges for the vibrating glass. The channel is two mirrored halves, whose backs are capped with hydrogen and face each other across a gap.", "check_against_measurements": {"summary": "Barriers for holes were compared with 18 photoemission values from three groups, mostly of simple oxides on GaN. A change of insulator within one group's values was 0.63 eV off, against 1.03 eV for predicting no change, but among the metal oxides alone it was hardly better than predicting no change. Barriers for electrons failed the same check (1.6 eV off, no better than no change), and oxynitrides, the interface's own dipole and the other properties are unchecked.", "properties": {"barrier for holes": {"bar": "missed, with an error in a change of 0.63 eV, where 0.5 was allowed and predicting no change gives 1.03", "least_change_taken_as_resolved": "0.65 eV"}}, "failed": {"barrier for electrons": "an error in a change of 1.63 eV, against a bar of 0.50 and 1.60 for predicting no change"}}, "known_limit": "Against 12 measured cases on GaN and SiC, ten of this method's conduction edges were within about 0.8 eV, as often high as low. MgO's was about 3 eV too low, and that of an oxide of Al and Ti 1.5 eV too high. So a change in the barrier for electrons between insulators was no better than predicting none.", "caveats": ["By our own rule, a cell is partly crystallised if its cations' strongest Bragg peak is over half a perfect crystal's. Glassy ones have 0.15 to 0.4 of it, and some lie between.", "The hybrid's gaps of these glasses can miss those of real films by about 2 eV either way. Silica's is 9.9 eV against a measured 8.9 (Afanas'ev and Stesmans, 2000), and MgO's barriers on GaN are 2.3 eV for holes and 0.1 for electrons, against a measured 1.2 and 2.8 (Supardan and colleagues, 2019)."], "against_photoemission": "This very pair wasn't compared. In the check's SiO₂ on 4H-SiC, the insulator's conduction edge over the channel's valence edge is 0.13 eV above one group's measured value, and the barrier for holes is 0.88 eV above one group's measured value. Nitrogen moves the valence edge, and this design may miss by another amount.", "quench_ps": 13.8, "partly_crystallised": false, "strongest_bragg_peak_of_the_cations": 0.232, "barriers_ev": {"electrons": 1.397, "holes": 2.097}, "r2scan_gap_at_one_k_point_ev": 2.61, "largest_force_left_ev_angstrom": 0.035, "structure_from_learned_potential": {"lattice_angstrom": [[9.228, 5.328, 0.0], [-9.228, 5.328, 0.0], [0.0, 0.0, 45.308]], "sites_fractional": [["Si", 0.0003, 0.5122, 0.6064], ["Si", 0.1672, 0.8387, 0.604], ["Si", 0.0011, 0.0022, 0.6041], ["Si", 0.1589, 0.3284, 0.6066], ["Si", 0.3342, 0.6687, 0.607], ["Si", 0.3375, 0.1789, 0.6046], ["Si", 0.5034, 0.5081, 0.6053], ["Si", 0.6676, 0.8363, 0.6037], ["Si", 0.502, 0.0035, 0.6056], ["Si", 0.6612, 0.3382, 0.6063], ["Si", 0.8326, 0.671, 0.6032], ["Si", 0.8318, 0.1782, 0.6051], ["C", 0.1696, 0.6717, 0.5915], ["C", 0.3354, 0.0068, 0.5924], ["C", 0.1662, 0.1689, 0.5907], ["C", 0.3299, 0.4987, 0.5932], ["C", 0.4994, 0.8354, 0.5915], ["C", 0.5017, 0.3417, 0.59], ["C", 0.667, 0.671, 0.5896], ["C", 0.8342, 0.008, 0.592], ["C", 0.6643, 0.1722, 0.5914], ["C", 0.8311, 0.5018, 0.5914], ["C", 0.9999, 0.8367, 0.5898], ["C", 0.0008, 0.3424, 0.5922], ["Si", 0.1673, 0.667, 0.5497], ["Si", 0.3339, 0.0013, 0.5498], ["Si", 0.1669, 0.1674, 0.5492], ["Si", 0.3323, 0.4992, 0.5503], ["Si", 0.4994, 0.8333, 0.5496], ["Si", 0.5007, 0.3352, 0.5491], ["Si", 0.6664, 0.6667, 0.5487], ["Si", 0.8334, 0.0016, 0.5496], ["Si", 0.6661, 0.1678, 0.5496], ["Si", 0.8326, 0.4996, 0.5496], ["Si", 0.9999, 0.8339, 0.5487], ["Si", 0.0005, 0.3356, 0.5499], ["C", 0.1667, 0.5, 0.5355], ["C", 0.3333, 0.8333, 0.5355], ["C", 0.1667, 1.0, 0.5355], ["C", 0.3333, 0.3333, 0.5355], ["C", 0.5, 0.6667, 0.5355], ["C", 0.5, 0.1667, 0.5355], ["C", 0.6667, 0.5, 0.5355], ["C", 0.8333, 0.8333, 0.5355], ["C", 0.6667, 1.0, 0.5355], ["C", 0.8333, 0.3333, 0.5355], ["C", 0.0, 0.6667, 0.5355], ["C", 0.0, 0.1667, 0.5355], ["Si", 0.1667, 0.5, 0.4937], ["Si", 0.3333, 0.8333, 0.4937], ["Si", 0.1667, 1.0, 0.4937], ["Si", 0.3333, 0.3333, 0.4937], ["Si", 0.5, 0.6667, 0.4937], ["Si", 0.5, 0.1667, 0.4937], ["Si", 0.6667, 0.5, 0.4937], ["Si", 0.8333, 0.8333, 0.4937], ["Si", 0.6667, 1.0, 0.4937], ["Si", 0.8333, 0.3333, 0.4937], ["Si", 0.0, 0.6667, 0.4937], ["Si", 0.0, 0.1667, 0.4937], ["C", 0.1667, 0.6667, 0.4798], ["C", 0.3333, 0.0, 0.4798], ["C", 0.1667, 0.1667, 0.4798], ["C", 0.3333, 0.5, 0.4798], ["C", 0.5, 0.8333, 0.4798], ["C", 0.5, 0.3333, 0.4798], ["C", 0.6667, 0.6667, 0.4798], ["C", 0.8333, 0.0, 0.4798], ["C", 0.6667, 0.1667, 0.4798], ["C", 0.8333, 0.5, 0.4798], ["C", 0.0, 0.8333, 0.4798], ["C", 0.0, 0.3333, 0.4798], ["Si", 0.1667, 0.6667, 0.4381], ["Si", 0.3333, 0.0, 0.4381], ["Si", 0.1667, 0.1667, 0.4381], ["Si", 0.3333, 0.5, 0.4381], ["Si", 0.5, 0.8333, 0.4381], ["Si", 0.5, 0.3333, 0.4381], ["Si", 0.6667, 0.6667, 0.4381], ["Si", 0.8333, 0.0, 0.4381], ["Si", 0.6667, 0.1667, 0.4381], ["Si", 0.8333, 0.5, 0.4381], ["Si", 0.0, 0.8333, 0.4381], ["Si", 0.0, 0.3333, 0.4381], ["C", 1.0, 0.5, 0.4244], ["C", 0.1667, 0.8333, 0.4244], ["C", 0.0, 0.0, 0.4244], ["C", 0.1667, 0.3333, 0.4244], ["C", 0.3333, 0.6667, 0.4244], ["C", 0.3333, 0.1667, 0.4244], ["C", 0.5, 0.5, 0.4244], ["C", 0.6667, 0.8333, 0.4244], ["C", 0.5, 1.0, 0.4244], ["C", 0.6667, 0.3333, 0.4244], ["C", 0.8333, 0.6667, 0.4244], ["C", 0.8333, 0.1667, 0.4244], ["Si", 1.0, 0.5, 0.3826], ["Si", 0.1667, 0.8333, 0.3826], ["Si", 0.0, 0.0, 0.3826], ["Si", 0.1667, 0.3333, 0.3826], ["Si", 0.3333, 0.6667, 0.3826], ["Si", 0.3333, 0.1667, 0.3826], ["Si", 0.5, 0.5, 0.3826], ["Si", 0.6667, 0.8333, 0.3826], ["Si", 0.5, 1.0, 0.3826], ["Si", 0.6667, 0.3333, 0.3826], ["Si", 0.8333, 0.6667, 0.3826], ["Si", 0.8333, 0.1667, 0.3826], ["C", 0.1667, 0.6667, 0.3686], ["C", 0.3333, 0.0, 0.3686], ["C", 0.1667, 0.1667, 0.3686], ["C", 0.3333, 0.5, 0.3686], ["C", 0.5, 0.8333, 0.3686], ["C", 0.5, 0.3333, 0.3686], ["C", 0.6667, 0.6667, 0.3686], ["C", 0.8333, 0.0, 0.3686], ["C", 0.6667, 0.1667, 0.3686], ["C", 0.8333, 0.5, 0.3686], ["C", 0.0, 0.8333, 0.3686], ["C", 0.0, 0.3333, 0.3686], ["H", 0.1667, 0.6667, 0.345], ["H", 0.3333, 0.0, 0.345], ["H", 0.1667, 0.1667, 0.345], ["H", 0.3333, 0.5, 0.345], ["H", 0.5, 0.8333, 0.345], ["H", 0.5, 0.3333, 0.345], ["H", 0.6667, 0.6667, 0.345], ["H", 0.8333, 0.0, 0.345], ["H", 0.6667, 0.1667, 0.345], ["H", 0.8333, 0.5, 0.345], ["H", 0.0, 0.8333, 0.345], ["H", 0.0, 0.3333, 0.345], ["Si", 0.0047, 0.4992, 0.0006], ["Si", 0.1656, 0.8321, 0.0009], ["Si", 0.9964, 0.0022, 0.0018], ["Si", 0.1668, 0.3329, 0.0016], ["Si", 0.3322, 0.6643, 0.0011], ["Si", 0.3263, 0.1659, 0.9984], ["Si", 0.5023, 0.4985, 0.9999], ["Si", 0.6614, 0.8359, 0.9968], ["Si", 0.4983, 0.9987, 0.9993], ["Si", 0.663, 0.331, 0.9991], ["Si", 0.8411, 0.6731, 0.9994], ["Si", 0.8339, 0.1707, 0.9991], ["C", 0.1674, 0.6668, 0.0148], ["C", 0.3325, 0.0009, 0.0127], ["C", 0.1646, 0.1671, 0.0148], ["C", 0.3363, 0.4996, 0.0142], ["C", 0.498, 0.8322, 0.0133], ["C", 0.4979, 0.3315, 0.0137], ["C", 0.6701, 0.6705, 0.0113], ["C", 0.8267, 0.9997, 0.0131], ["C", 0.6653, 0.1667, 0.0132], ["C", 0.8348, 0.5012, 0.0115], ["C", 0.0007, 0.8353, 0.0145], ["C", 0.0001, 0.3328, 0.0148], ["Si", 0.167, 0.6667, 0.056], ["Si", 0.3335, 0.0006, 0.0551], ["Si", 0.1667, 0.1671, 0.056], ["Si", 0.3341, 0.4997, 0.0558], ["Si", 0.5001, 0.8334, 0.0553], ["Si", 0.4992, 0.3326, 0.0553], ["Si", 0.6677, 0.6681, 0.0548], ["Si", 0.8313, 0.9999, 0.0551], ["Si", 0.6663, 0.1666, 0.0552], ["Si", 0.8335, 0.5003, 0.055], ["Si", 0.9999, 0.8333, 0.056], ["Si", 0.9997, 0.3328, 0.056], ["C", 0.1667, 0.5, 0.0693], ["C", 0.3333, 0.8333, 0.0693], ["C", 0.1667, 1.0, 0.0693], ["C", 0.3333, 0.3333, 0.0693], ["C", 0.5, 0.6667, 0.0693], ["C", 0.5, 0.1667, 0.0693], ["C", 0.6667, 0.5, 0.0693], ["C", 0.8333, 0.8333, 0.0693], ["C", 0.6667, 1.0, 0.0693], ["C", 0.8333, 0.3333, 0.0693], ["C", 0.0, 0.6667, 0.0693], ["C", 0.0, 0.1667, 0.0693], ["Si", 0.1667, 0.5, 0.1111], ["Si", 0.3333, 0.8333, 0.1111], ["Si", 0.1667, 1.0, 0.1111], ["Si", 0.3333, 0.3333, 0.1111], ["Si", 0.5, 0.6667, 0.1111], ["Si", 0.5, 0.1667, 0.1111], ["Si", 0.6667, 0.5, 0.1111], ["Si", 0.8333, 0.8333, 0.1111], ["Si", 0.6667, 1.0, 0.1111], ["Si", 0.8333, 0.3333, 0.1111], ["Si", 0.0, 0.6667, 0.1111], ["Si", 0.0, 0.1667, 0.1111], ["C", 0.1667, 0.6667, 0.1251], ["C", 0.3333, 0.0, 0.1251], ["C", 0.1667, 0.1667, 0.1251], ["C", 0.3333, 0.5, 0.1251], ["C", 0.5, 0.8333, 0.1251], ["C", 0.5, 0.3333, 0.1251], ["C", 0.6667, 0.6667, 0.1251], ["C", 0.8333, 0.0, 0.1251], ["C", 0.6667, 0.1667, 0.1251], ["C", 0.8333, 0.5, 0.1251], ["C", 0.0, 0.8333, 0.1251], ["C", 0.0, 0.3333, 0.1251], ["Si", 0.1667, 0.6667, 0.1667], ["Si", 0.3333, 0.0, 0.1667], ["Si", 0.1667, 0.1667, 0.1667], ["Si", 0.3333, 0.5, 0.1667], ["Si", 0.5, 0.8333, 0.1667], ["Si", 0.5, 0.3333, 0.1667], ["Si", 0.6667, 0.6667, 0.1667], ["Si", 0.8333, 0.0, 0.1667], ["Si", 0.6667, 0.1667, 0.1667], ["Si", 0.8333, 0.5, 0.1667], ["Si", 0.0, 0.8333, 0.1667], ["Si", 0.0, 0.3333, 0.1667], ["C", 1.0, 0.5, 0.1805], ["C", 0.1667, 0.8333, 0.1805], ["C", 0.0, 0.0, 0.1805], ["C", 0.1667, 0.3333, 0.1805], ["C", 0.3333, 0.6667, 0.1805], ["C", 0.3333, 0.1667, 0.1805], ["C", 0.5, 0.5, 0.1805], ["C", 0.6667, 0.8333, 0.1805], ["C", 0.5, 1.0, 0.1805], ["C", 0.6667, 0.3333, 0.1805], ["C", 0.8333, 0.6667, 0.1805], ["C", 0.8333, 0.1667, 0.1805], ["Si", 1.0, 0.5, 0.2223], ["Si", 0.1667, 0.8333, 0.2223], ["Si", 0.0, 0.0, 0.2223], ["Si", 0.1667, 0.3333, 0.2223], ["Si", 0.3333, 0.6667, 0.2223], ["Si", 0.3333, 0.1667, 0.2223], ["Si", 0.5, 0.5, 0.2223], ["Si", 0.6667, 0.8333, 0.2223], ["Si", 0.5, 1.0, 0.2223], ["Si", 0.6667, 0.3333, 0.2223], ["Si", 0.8333, 0.6667, 0.2223], ["Si", 0.8333, 0.1667, 0.2223], ["C", 0.1667, 0.6667, 0.2362], ["C", 0.3333, 0.0, 0.2362], ["C", 0.1667, 0.1667, 0.2362], ["C", 0.3333, 0.5, 0.2362], ["C", 0.5, 0.8333, 0.2362], ["C", 0.5, 0.3333, 0.2362], ["C", 0.6667, 0.6667, 0.2362], ["C", 0.8333, 0.0, 0.2362], ["C", 0.6667, 0.1667, 0.2362], ["C", 0.8333, 0.5, 0.2362], ["C", 0.0, 0.8333, 0.2362], ["C", 0.0, 0.3333, 0.2362], ["H", 0.1667, 0.6667, 0.2598], ["H", 0.3333, 0.0, 0.2598], ["H", 0.1667, 0.1667, 0.2598], ["H", 0.3333, 0.5, 0.2598], ["H", 0.5, 0.8333, 0.2598], ["H", 0.5, 0.3333, 0.2598], ["H", 0.6667, 0.6667, 0.2598], ["H", 0.8333, 0.0, 0.2598], ["H", 0.6667, 0.1667, 0.2598], ["H", 0.8333, 0.5, 0.2598], ["H", 0.0, 0.8333, 0.2598], ["H", 0.0, 0.3333, 0.2598], ["O", 0.1691, 0.3496, 0.9649], ["O", 0.466, 0.1644, 0.9038], ["Zr", 0.3738, 0.8559, 0.8733], ["Si", 0.9967, 0.6953, 0.655], ["O", 0.1177, 0.1232, 0.7905], ["N", 0.2209, 0.4486, 0.8038], ["Zr", 0.2035, 0.8616, 0.7108], ["O", 0.4223, 0.6511, 0.7298], ["Si", 0.4176, 0.1581, 0.8702], ["Si", 0.0572, 0.1398, 0.6628], ["Si", 0.3789, 0.587, 0.7967], ["O", 0.109, 0.1321, 0.8486], ["Zr", 0.0368, 0.2266, 0.8211], ["O", 0.8131, 0.5753, 0.7814], ["O", 0.1951, 0.6841, 0.8693], ["N", 0.6374, 0.827, 0.9574], ["O", 0.6486, 0.3246, 0.9631], ["O", 0.3759, 0.5184, 0.8743], ["O", 0.1471, 0.8132, 0.9652], ["O", 0.4987, 0.9852, 0.9633], ["O", 0.0875, 0.367, 0.8667], ["Si", 0.843, 0.1872, 0.9271], ["O", 0.5144, 0.0025, 0.6411], ["O", 0.248, 0.2652, 0.7397], ["Si", 0.4882, 0.1342, 0.811], ["Si", 0.2176, 0.4009, 0.8895], ["Si", 0.1322, 0.1073, 0.7542], ["O", 0.9919, 0.0064, 0.9668], ["O", 0.9471, 0.3539, 0.8108], ["O", 0.9653, 0.149, 0.9176], ["O", 0.9389, 0.3543, 0.6929], ["N", 0.5314, 0.5236, 0.6444], ["O", 0.52, 0.4993, 0.9632], ["Si", 0.4633, 0.792, 0.749], ["Zr", 0.1159, 0.1078, 0.9321], ["Si", 0.9323, 0.7216, 0.7655], ["O", 0.2574, 0.4292, 0.6963], ["O", 0.1443, 0.8279, 0.6396], ["O", 0.2668, 0.0009, 0.8656], ["Zr", 0.4223, 0.6528, 0.6828], ["O", 0.6721, 0.1401, 0.6885], ["Si", 0.8339, 0.2065, 0.6759], ["N", 0.4083, 0.7503, 0.7855], ["O", 0.6719, 0.8146, 0.6394], ["O", 0.3627, 0.8676, 0.7422], ["O", 0.0694, 0.9097, 0.9196], ["O", 0.1679, 0.1518, 0.6879], ["N", 0.8387, 0.6821, 0.6416], ["Zr", 0.2305, 0.8235, 0.7799], ["O", 0.8704, 0.3327, 0.9106], ["O", 0.8299, 0.2071, 0.6403], ["O", 0.532, 0.5967, 0.8], ["Zr", 0.1088, 0.9712, 0.83], ["O", 0.3438, 0.6644, 0.6428], ["O", 0.0347, 0.8374, 0.7913], ["O", 0.9234, 0.8152, 0.8484], ["O", 0.1232, 0.2879, 0.6423], ["O", 0.8407, 0.1903, 0.9637], ["Zr", 0.1156, 0.4811, 0.7155], ["O", 0.8617, 0.6966, 0.9606], ["Si", 0.4969, 0.3497, 0.6585], ["O", 0.8424, 0.7714, 0.7443], ["O", 0.5782, 0.0687, 0.795], ["N", 0.5267, 0.2972, 0.8009], ["O", 0.3751, 0.9987, 0.6883], ["Zr", 0.6463, 0.4942, 0.8084], ["Si", 0.2998, 0.2983, 0.7049], ["O", 0.9027, 0.0965, 0.6815], ["O", 0.9962, 0.5482, 0.6421], ["O", 0.5312, 0.8671, 0.6898], ["Zr", 0.6301, 0.9278, 0.8076], ["Zr", 0.7917, 0.8963, 0.723], ["O", 0.5582, 0.485, 0.9089], ["O", 0.3121, 0.0018, 0.8077], ["O", 0.8596, 0.5553, 0.8666], ["O", 0.9718, 0.0559, 0.7393], ["Si", 0.0296, 0.7696, 0.939], ["O", 0.014, 0.7417, 0.6889], ["O", 0.8373, 0.0452, 0.8159], ["O", 0.5135, 0.8565, 0.8442], ["O", 0.0629, 0.7135, 0.7473], ["O", 0.2258, 0.673, 0.6975], ["O", 0.3145, 0.6398, 0.9648], ["O", 0.6445, 0.5847, 0.8546], ["O", 0.1205, 0.6442, 0.803], ["Si", 0.1738, 0.4964, 0.9514], ["O", 0.5194, 0.1284, 0.8473], ["O", 0.0319, 0.497, 0.9649], ["O", 0.0124, 0.6408, 0.9189], ["O", 0.3556, 0.2178, 0.6398], ["O", 0.4396, 0.83, 0.9131], ["Si", 0.5616, 0.9202, 0.9381], ["O", 0.6782, 0.7211, 0.6897], ["Zr", 0.6762, 0.6733, 0.9376], ["Si", 0.8179, 0.6818, 0.8689], ["Si", 0.6913, 0.685, 0.6554], ["O", 0.6843, 0.0528, 0.9189], ["O", 0.7877, 0.7349, 0.9005], ["Si", 0.0824, 0.4822, 0.7936], ["O", 0.6424, 0.897, 0.7517], ["O", 0.0711, 0.4642, 0.7576], ["O", 0.0099, 0.0059, 0.6403], ["O", 0.2554, 0.2894, 0.9065], ["O", 0.4391, 0.3156, 0.861], ["O", 0.1891, 0.9952, 0.7437], ["O", 0.1807, 0.4916, 0.9158], ["Si", 0.5197, 0.0032, 0.6769], ["Si", 0.5009, 0.4751, 0.8752], ["N", 0.4638, 0.346, 0.6938], ["Zr", 0.4859, 0.2969, 0.9375], ["Zr", 0.0022, 0.5103, 0.8862], ["N", 0.3093, 0.1715, 0.9611], ["O", 0.6345, 0.3378, 0.6425]]}, "structure_after_r2scan": {"lattice_angstrom": [[9.228, 5.328, 0.0], [-9.228, 5.328, 0.0], [0.0, 0.0, 45.308]], "sites_fractional": [["Si", 0.9987, 0.5068, 0.606], ["Si", 0.1651, 0.8347, 0.6043], ["Si", 0.0002, 0.0003, 0.6034], ["Si", 0.1605, 0.3266, 0.6062], ["Si", 0.329, 0.66, 0.6071], ["Si", 0.3362, 0.1761, 0.6043], ["Si", 0.5042, 0.5092, 0.6043], ["Si", 0.6692, 0.8351, 0.6039], ["Si", 0.4987, 0.9963, 0.6056], ["Si", 0.6588, 0.3352, 0.6069], ["Si", 0.8337, 0.6684, 0.6028], ["Si", 0.8292, 0.1728, 0.605], ["C", 0.1678, 0.6684, 0.5914], ["C", 0.3339, 0.0036, 0.5927], ["C", 0.1659, 0.1668, 0.5904], ["C", 0.3296, 0.4955, 0.5922], ["C", 0.4978, 0.8296, 0.5919], ["C", 0.5011, 0.34, 0.5901], ["C", 0.6686, 0.6706, 0.5893], ["C", 0.8335, 0.0058, 0.5915], ["C", 0.6614, 0.1682, 0.592], ["C", 0.8295, 0.4978, 0.5914], ["C", 0.9999, 0.835, 0.5896], ["C", 0.9996, 0.338, 0.5926], ["Si", 0.1671, 0.6666, 0.5497], ["Si", 0.3334, 0.0006, 0.5499], ["Si", 0.1669, 0.1671, 0.5491], ["Si", 0.3322, 0.4985, 0.5499], ["Si", 0.4991, 0.832, 0.5499], ["Si", 0.5006, 0.3349, 0.5491], ["Si", 0.6668, 0.6668, 0.5485], ["Si", 0.8331, 0.0012, 0.5494], ["Si", 0.6654, 0.1673, 0.5499], ["Si", 0.832, 0.4986, 0.5496], ["Si", 0.0, 0.8336, 0.5487], ["Si", 0.0003, 0.3348, 0.55], ["C", 0.1667, 0.5, 0.5355], ["C", 0.3333, 0.8333, 0.5355], ["C", 0.1667, 1.0, 0.5355], ["C", 0.3333, 0.3333, 0.5355], ["C", 0.5, 0.6667, 0.5355], ["C", 0.5, 0.1667, 0.5355], ["C", 0.6667, 0.5, 0.5355], ["C", 0.8333, 0.8333, 0.5355], ["C", 0.6667, 1.0, 0.5355], ["C", 0.8333, 0.3333, 0.5355], ["C", 0.0, 0.6667, 0.5355], ["C", 0.0, 0.1667, 0.5355], ["Si", 0.1667, 0.5, 0.4937], ["Si", 0.3333, 0.8333, 0.4937], ["Si", 0.1667, 1.0, 0.4937], ["Si", 0.3333, 0.3333, 0.4937], ["Si", 0.5, 0.6667, 0.4937], ["Si", 0.5, 0.1667, 0.4937], ["Si", 0.6667, 0.5, 0.4937], ["Si", 0.8333, 0.8333, 0.4937], ["Si", 0.6667, 1.0, 0.4937], ["Si", 0.8333, 0.3333, 0.4937], ["Si", 0.0, 0.6667, 0.4937], ["Si", 0.0, 0.1667, 0.4937], ["C", 0.1667, 0.6667, 0.4798], ["C", 0.3333, 0.0, 0.4798], ["C", 0.1667, 0.1667, 0.4798], ["C", 0.3333, 0.5, 0.4798], ["C", 0.5, 0.8333, 0.4798], ["C", 0.5, 0.3333, 0.4798], ["C", 0.6667, 0.6667, 0.4798], ["C", 0.8333, 0.0, 0.4798], ["C", 0.6667, 0.1667, 0.4798], ["C", 0.8333, 0.5, 0.4798], ["C", 0.0, 0.8333, 0.4798], ["C", 0.0, 0.3333, 0.4798], ["Si", 0.1667, 0.6667, 0.4381], ["Si", 0.3333, 0.0, 0.4381], ["Si", 0.1667, 0.1667, 0.4381], ["Si", 0.3333, 0.5, 0.4381], ["Si", 0.5, 0.8333, 0.4381], ["Si", 0.5, 0.3333, 0.4381], ["Si", 0.6667, 0.6667, 0.4381], ["Si", 0.8333, 0.0, 0.4381], ["Si", 0.6667, 0.1667, 0.4381], ["Si", 0.8333, 0.5, 0.4381], ["Si", 0.0, 0.8333, 0.4381], ["Si", 0.0, 0.3333, 0.4381], ["C", 1.0, 0.5, 0.4244], ["C", 0.1667, 0.8333, 0.4244], ["C", 0.0, 0.0, 0.4244], ["C", 0.1667, 0.3333, 0.4244], ["C", 0.3333, 0.6667, 0.4244], ["C", 0.3333, 0.1667, 0.4244], ["C", 0.5, 0.5, 0.4244], ["C", 0.6667, 0.8333, 0.4244], ["C", 0.5, 1.0, 0.4244], ["C", 0.6667, 0.3333, 0.4244], ["C", 0.8333, 0.6667, 0.4244], ["C", 0.8333, 0.1667, 0.4244], ["Si", 1.0, 0.5, 0.3826], ["Si", 0.1667, 0.8333, 0.3826], ["Si", 0.0, 0.0, 0.3826], ["Si", 0.1667, 0.3333, 0.3826], ["Si", 0.3333, 0.6667, 0.3826], ["Si", 0.3333, 0.1667, 0.3826], ["Si", 0.5, 0.5, 0.3826], ["Si", 0.6667, 0.8333, 0.3826], ["Si", 0.5, 1.0, 0.3826], ["Si", 0.6667, 0.3333, 0.3826], ["Si", 0.8333, 0.6667, 0.3826], ["Si", 0.8333, 0.1667, 0.3826], ["C", 0.1667, 0.6667, 0.3686], ["C", 0.3333, 0.0, 0.3686], ["C", 0.1667, 0.1667, 0.3686], ["C", 0.3333, 0.5, 0.3686], ["C", 0.5, 0.8333, 0.3686], ["C", 0.5, 0.3333, 0.3686], ["C", 0.6667, 0.6667, 0.3686], ["C", 0.8333, 0.0, 0.3686], ["C", 0.6667, 0.1667, 0.3686], ["C", 0.8333, 0.5, 0.3686], ["C", 0.0, 0.8333, 0.3686], ["C", 0.0, 0.3333, 0.3686], ["H", 0.1667, 0.6667, 0.345], ["H", 0.3333, 0.0, 0.345], ["H", 0.1667, 0.1667, 0.345], ["H", 0.3333, 0.5, 0.345], ["H", 0.5, 0.8333, 0.345], ["H", 0.5, 0.3333, 0.345], ["H", 0.6667, 0.6667, 0.345], ["H", 0.8333, 0.0, 0.345], ["H", 0.6667, 0.1667, 0.345], ["H", 0.8333, 0.5, 0.345], ["H", 0.0, 0.8333, 0.345], ["H", 0.0, 0.3333, 0.345], ["Si", 0.0063, 0.497, 0.0004], ["Si", 0.1661, 0.8293, 0.0008], ["Si", 0.9979, 0.0, 0.0017], ["Si", 0.1679, 0.3308, 0.0018], ["Si", 0.3335, 0.663, 0.0014], ["Si", 0.3278, 0.1634, 0.9984], ["Si", 0.5036, 0.4968, 0.9999], ["Si", 0.6636, 0.8334, 0.9971], ["Si", 0.4999, 0.9961, 0.9992], ["Si", 0.6647, 0.3288, 0.9993], ["Si", 0.8422, 0.6703, 0.9995], ["Si", 0.8352, 0.168, 0.9996], ["C", 0.1681, 0.6651, 0.0149], ["C", 0.3336, 0.9982, 0.0125], ["C", 0.1659, 0.1652, 0.0147], ["C", 0.3375, 0.4981, 0.0143], ["C", 0.4996, 0.8306, 0.0135], ["C", 0.4991, 0.3299, 0.0137], ["C", 0.6714, 0.6683, 0.0115], ["C", 0.8289, 0.998, 0.0133], ["C", 0.6663, 0.1644, 0.0133], ["C", 0.8362, 0.4991, 0.0116], ["C", 0.0019, 0.8334, 0.0145], ["C", 0.001, 0.3309, 0.0149], ["Si", 0.167, 0.6664, 0.056], ["Si", 0.3336, 0.9999, 0.0549], ["Si", 0.1668, 0.1667, 0.0559], ["Si", 0.3343, 0.4994, 0.0558], ["Si", 0.5003, 0.8331, 0.0553], ["Si", 0.4992, 0.3322, 0.0553], ["Si", 0.668, 0.6677, 0.0548], ["Si", 0.8315, 0.9994, 0.0552], ["Si", 0.6662, 0.166, 0.0551], ["Si", 0.8339, 0.4999, 0.0549], ["Si", 0.0, 0.833, 0.0559], ["Si", 0.9999, 0.3326, 0.0559], ["C", 0.1667, 0.5, 0.0693], ["C", 0.3333, 0.8333, 0.0693], ["C", 0.1667, 1.0, 0.0693], ["C", 0.3333, 0.3333, 0.0693], ["C", 0.5, 0.6667, 0.0693], ["C", 0.5, 0.1667, 0.0693], ["C", 0.6667, 0.5, 0.0693], ["C", 0.8333, 0.8333, 0.0693], ["C", 0.6667, 1.0, 0.0693], ["C", 0.8333, 0.3333, 0.0693], ["C", 0.0, 0.6667, 0.0693], ["C", 0.0, 0.1667, 0.0693], ["Si", 0.1667, 0.5, 0.1111], ["Si", 0.3333, 0.8333, 0.1111], ["Si", 0.1667, 1.0, 0.1111], ["Si", 0.3333, 0.3333, 0.1111], ["Si", 0.5, 0.6667, 0.1111], ["Si", 0.5, 0.1667, 0.1111], ["Si", 0.6667, 0.5, 0.1111], ["Si", 0.8333, 0.8333, 0.1111], ["Si", 0.6667, 1.0, 0.1111], ["Si", 0.8333, 0.3333, 0.1111], ["Si", 0.0, 0.6667, 0.1111], ["Si", 0.0, 0.1667, 0.1111], ["C", 0.1667, 0.6667, 0.1251], ["C", 0.3333, 0.0, 0.1251], ["C", 0.1667, 0.1667, 0.1251], ["C", 0.3333, 0.5, 0.1251], ["C", 0.5, 0.8333, 0.1251], ["C", 0.5, 0.3333, 0.1251], ["C", 0.6667, 0.6667, 0.1251], ["C", 0.8333, 0.0, 0.1251], ["C", 0.6667, 0.1667, 0.1251], ["C", 0.8333, 0.5, 0.1251], ["C", 0.0, 0.8333, 0.1251], ["C", 0.0, 0.3333, 0.1251], ["Si", 0.1667, 0.6667, 0.1667], ["Si", 0.3333, 0.0, 0.1667], ["Si", 0.1667, 0.1667, 0.1667], ["Si", 0.3333, 0.5, 0.1667], ["Si", 0.5, 0.8333, 0.1667], ["Si", 0.5, 0.3333, 0.1667], ["Si", 0.6667, 0.6667, 0.1667], ["Si", 0.8333, 0.0, 0.1667], ["Si", 0.6667, 0.1667, 0.1667], ["Si", 0.8333, 0.5, 0.1667], ["Si", 0.0, 0.8333, 0.1667], ["Si", 0.0, 0.3333, 0.1667], ["C", 1.0, 0.5, 0.1805], ["C", 0.1667, 0.8333, 0.1805], ["C", 0.0, 0.0, 0.1805], ["C", 0.1667, 0.3333, 0.1805], ["C", 0.3333, 0.6667, 0.1805], ["C", 0.3333, 0.1667, 0.1805], ["C", 0.5, 0.5, 0.1805], ["C", 0.6667, 0.8333, 0.1805], ["C", 0.5, 1.0, 0.1805], ["C", 0.6667, 0.3333, 0.1805], ["C", 0.8333, 0.6667, 0.1805], ["C", 0.8333, 0.1667, 0.1805], ["Si", 1.0, 0.5, 0.2223], ["Si", 0.1667, 0.8333, 0.2223], ["Si", 0.0, 0.0, 0.2223], ["Si", 0.1667, 0.3333, 0.2223], ["Si", 0.3333, 0.6667, 0.2223], ["Si", 0.3333, 0.1667, 0.2223], ["Si", 0.5, 0.5, 0.2223], ["Si", 0.6667, 0.8333, 0.2223], ["Si", 0.5, 1.0, 0.2223], ["Si", 0.6667, 0.3333, 0.2223], ["Si", 0.8333, 0.6667, 0.2223], ["Si", 0.8333, 0.1667, 0.2223], ["C", 0.1667, 0.6667, 0.2362], ["C", 0.3333, 0.0, 0.2362], ["C", 0.1667, 0.1667, 0.2362], ["C", 0.3333, 0.5, 0.2362], ["C", 0.5, 0.8333, 0.2362], ["C", 0.5, 0.3333, 0.2362], ["C", 0.6667, 0.6667, 0.2362], ["C", 0.8333, 0.0, 0.2362], ["C", 0.6667, 0.1667, 0.2362], ["C", 0.8333, 0.5, 0.2362], ["C", 0.0, 0.8333, 0.2362], ["C", 0.0, 0.3333, 0.2362], ["H", 0.1667, 0.6667, 0.2598], ["H", 0.3333, 0.0, 0.2598], ["H", 0.1667, 0.1667, 0.2598], ["H", 0.3333, 0.5, 0.2598], ["H", 0.5, 0.8333, 0.2598], ["H", 0.5, 0.3333, 0.2598], ["H", 0.6667, 0.6667, 0.2598], ["H", 0.8333, 0.0, 0.2598], ["H", 0.6667, 0.1667, 0.2598], ["H", 0.8333, 0.5, 0.2598], ["H", 0.0, 0.8333, 0.2598], ["H", 0.0, 0.3333, 0.2598], ["O", 0.1726, 0.3471, 0.965], ["O", 0.4809, 0.1654, 0.9043], ["Zr", 0.3858, 0.8394, 0.8727], ["Si", 0.9938, 0.6826, 0.6549], ["O", 0.1218, 0.0555, 0.7901], ["N", 0.1996, 0.3692, 0.8002], ["Zr", 0.2048, 0.8099, 0.7118], ["O", 0.4376, 0.6043, 0.7277], ["Si", 0.4351, 0.145, 0.8705], ["Si", 0.0631, 0.1381, 0.6622], ["Si", 0.3618, 0.5045, 0.7957], ["O", 0.1001, 0.0894, 0.847], ["Zr", 0.0175, 0.1465, 0.8154], ["O", 0.8124, 0.5048, 0.7893], ["O", 0.1965, 0.6804, 0.8687], ["N", 0.6419, 0.823, 0.9578], ["O", 0.6512, 0.3221, 0.9634], ["O", 0.3763, 0.496, 0.8714], ["O", 0.147, 0.8071, 0.9651], ["O", 0.502, 0.9807, 0.9631], ["O", 0.09, 0.3662, 0.8695], ["Si", 0.8469, 0.1802, 0.9279], ["O", 0.5016, 0.9812, 0.6411], ["O", 0.2528, 0.2029, 0.7403], ["Si", 0.4905, 0.0697, 0.8131], ["Si", 0.2229, 0.3932, 0.8899], ["Si", 0.1393, 0.0434, 0.7541], ["O", 0.9942, 0.0016, 0.9666], ["O", 0.9321, 0.2795, 0.8136], ["O", 0.9696, 0.1433, 0.918], ["O", 0.8871, 0.332, 0.6934], ["N", 0.5339, 0.5308, 0.6435], ["O", 0.5239, 0.4968, 0.9632], ["Si", 0.4598, 0.7278, 0.7499], ["Zr", 0.1191, 0.0997, 0.9322], ["Si", 0.927, 0.6467, 0.7714], ["O", 0.1931, 0.3732, 0.7057], ["O", 0.1403, 0.8181, 0.6401], ["O", 0.2786, 0.997, 0.8665], ["Zr", 0.3755, 0.5781, 0.6824], ["O", 0.6594, 0.0749, 0.6887], ["Si", 0.8186, 0.1801, 0.6759], ["N", 0.3995, 0.673, 0.786], ["O", 0.6853, 0.8204, 0.6396], ["O", 0.3601, 0.8048, 0.7447], ["O", 0.0693, 0.9019, 0.9197], ["O", 0.1686, 0.1288, 0.6864], ["N", 0.8405, 0.6765, 0.6411], ["Zr", 0.2288, 0.7557, 0.7823], ["O", 0.8761, 0.3277, 0.9124], ["O", 0.8201, 0.1924, 0.6405], ["O", 0.5106, 0.5074, 0.8011], ["Zr", 0.1206, 0.9291, 0.8314], ["O", 0.3185, 0.6296, 0.6424], ["O", 0.0407, 0.7714, 0.7946], ["O", 0.9388, 0.7847, 0.8503], ["O", 0.135, 0.2909, 0.6427], ["O", 0.8418, 0.1827, 0.9641], ["Zr", 0.0537, 0.4423, 0.719], ["O", 0.8623, 0.6901, 0.9605], ["Si", 0.4884, 0.3562, 0.6572], ["O", 0.8286, 0.6924, 0.7519], ["O", 0.5822, 0.0051, 0.7978], ["N", 0.5172, 0.2252, 0.8009], ["O", 0.371, 0.953, 0.6904], ["Zr", 0.6316, 0.4173, 0.8134], ["Si", 0.2719, 0.27, 0.707], ["O", 0.9235, 0.1119, 0.682], ["O", 0.9933, 0.5368, 0.6419], ["O", 0.4989, 0.7965, 0.6848], ["Zr", 0.6194, 0.851, 0.8078], ["Zr", 0.7878, 0.8196, 0.7289], ["O", 0.5571, 0.477, 0.9085], ["O", 0.3175, 0.9285, 0.8122], ["O", 0.8436, 0.5177, 0.8673], ["O", 0.9794, 0.9847, 0.7388], ["Si", 0.0297, 0.7606, 0.9388], ["O", 0.0133, 0.7128, 0.6898], ["O", 0.8293, 0.9569, 0.8117], ["O", 0.5136, 0.8091, 0.8456], ["O", 0.0495, 0.6369, 0.7493], ["O", 0.2101, 0.6239, 0.7003], ["O", 0.3184, 0.6389, 0.9652], ["O", 0.6501, 0.5795, 0.8544], ["O", 0.1127, 0.5716, 0.8035], ["Si", 0.1799, 0.4949, 0.9517], ["O", 0.5265, 0.0867, 0.8502], ["O", 0.037, 0.4945, 0.9647], ["O", 0.0145, 0.6343, 0.9182], ["O", 0.3527, 0.2174, 0.6396], ["O", 0.448, 0.8188, 0.9133], ["Si", 0.5667, 0.9143, 0.9386], ["O", 0.7179, 0.7189, 0.6902], ["Zr", 0.6786, 0.6684, 0.9376], ["Si", 0.8186, 0.656, 0.8696], ["Si", 0.6986, 0.6882, 0.6551], ["O", 0.6886, 0.0463, 0.9189], ["O", 0.7931, 0.7168, 0.9009], ["Si", 0.0601, 0.4065, 0.7944], ["O", 0.637, 0.8358, 0.7553], ["O", 0.0191, 0.373, 0.7596], ["O", 0.0093, 0.0048, 0.6394], ["O", 0.2604, 0.2783, 0.9055], ["O", 0.4757, 0.3098, 0.8584], ["O", 0.197, 0.9302, 0.7474], ["O", 0.198, 0.4919, 0.9164], ["Si", 0.5064, 0.9462, 0.6757], ["Si", 0.5086, 0.4646, 0.8742], ["N", 0.4309, 0.3774, 0.6905], ["Zr", 0.4898, 0.2935, 0.9379], ["Zr", 0.0066, 0.4963, 0.8863], ["N", 0.3123, 0.1684, 0.961], ["O", 0.6269, 0.3376, 0.6434]]}, "definitions": "The barrier for holes is the channel's valence edge less the insulator's, and that for electrons is the insulator's conduction edge less the channel's. By our own rule, the glass's valence edge passes over one filled level for every 20 anions, which in oxides usually puts it 0.2 to 0.7 eV under the highest, and with nitrogen can put it further. Its conduction edge passes over up to as many empty levels that are spread over fewer than ten atoms.", "run_times": ["r²SCAN and HSE06 on the channel's crystal (8 atoms): 8 s on 16 vCPUs (Intel Xeon).", "melt, quench and vibrations of the glass with PET-MAD, 6 runs (110 atoms): 1,999 to 2,077 s each on 4 vCPUs (AMD EPYC).", "r²SCAN relaxation of the glass in the DFT code, 6 runs (110 atoms): 209 to 580 s each on 16 vCPUs (Intel Xeon).", "levels of the glass in the DFT code, once with HSE06 and twice with dielectric-dependent PBE0, 6 runs (110 atoms): 206 to 447 s each on 16 vCPUs (AMD EPYC, Intel Xeon).", "melt and quench of the insulator on the channel with PET-MAD, 10 runs (281 atoms): 1,031 to 1,779 s each on 16 vCPUs (AMD EPYC).", "r²SCAN relaxation of the stack in the DFT code, 10 runs (377 atoms): 197 to 498 s each on 16 vCPUs (AMD EPYC, Intel Xeon)."]}